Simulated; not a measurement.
{"formula": "Sr2ZnH6", "space_group": "P-3m1", "property": "orbital make-up of the electronic states", "method": {"name": "r²SCAN, with Löwdin's projections of the states", "program": "our DFT code", "known_error": "In our tests on 61 crystals, our DFT code and VASP agreed within 0.05 eV on a centre and 1 point on a share nine times in ten, but another choice of orbitals often changes a share by 10 to 60% of itself, and typically moves a centre by 0.1 eV, or by 0.3 for an early metal's d and 0.7 for a metal's p."}, "notes": ["Our DFT code projects the states on free atoms' orbitals, made orthogonal by Löwdin's method, and our own script averages over energy, so counts and shares are approximate.", "A shell's centre is the mean energy of the middle 80% of its filled states, over all its element's atoms, and its marks are the means around their 10% and 90% points. Its count includes its share of the bonds, so a formally empty shell has one too.", "In our tests against measurement (in arXiv:1505.05245 and arXiv:2007.11150), r²SCAN put the d states of Zn and Cd 1.6 to 3.2 eV too high.", "Energies are from the valence-band top, and states are counted down to −12 eV, or −17 for Zn 3d. A shell may have gaps between its marks, so its centre is a mean and needn't be a level. Weight in a distant band can pull a mark far out, and the centre too.", "The shares of the highest filled and the lowest empty state are means over any states that are degenerate with them. Those within 0.3 eV can differ, since a flatter band nearby can outweigh that state.", "The empty d shell of Sr is projected on for the shares, and not for the counts.", "The d shell of Sr is wide enough to take in part of the neighbours' states, so its weight in the filled states can be too high.", "The remaining notes are on the crystal's structure and ground state.", "The gap in r²SCAN is typically 20 to 30% too narrow, by our tests."], "caution": "Some of these results are doubtful; see the notes after them.", "values": {"filled_shells": {"Zn 3d": {"electrons_per_atom": 10.0, "centre_eV": -6.79, "lower_mark_eV": -7.1, "upper_mark_eV": -6.2}, "H 1s": {"electrons_per_atom": 1.6, "centre_eV": -3.34, "lower_mark_eV": -6.4, "upper_mark_eV": -1.1}}, "shares_within_0.3_eV_of_the_valence_band_top_percent": {"H 1s": 80, "Sr 4d": 11, "Zn 3d": 7, "the rest": 2}, "shares_within_0.3_eV_of_the_conduction_band_bottom_percent": {"Sr 4d": 29, "H 1s": 3, "the rest": 68}, "shares_of_the_highest_filled_state_percent": {"H 1s": 86, "Zn 3d": 7, "Sr 4d": 6, "the rest": 1}, "shares_of_the_lowest_empty_state_percent": {"Sr 4d": 30, "H 1s": 1, "the rest": 69}}, "structure": {"cell": {"a": 5.273, "c": 4.261}, "sites": [["Sr", "2d", "1/3", "2/3", 0.2571], ["Zn", "1a", 0, 0, 0], ["H", "6i", 0.1692, 0.8308, 0.7687]], "relaxed_in": "r²SCAN", "starting_structure": "a calculated one from the Alexandria database"}, "ground_state": {"method": "r²SCAN", "program": "our DFT code", "energy_above_hull_meV_per_atom": 60, "magnetic_order": "none"}, "notes_on_the_results": {"notes": ["The rest of the states lies in shells that aren't named, such as most elements' outer s, or in no orbital, as between the atoms. At the conduction-band bottom it is so large that the named shells are a poor description. Most metals' empty p shells aren't projected on, so their neighbours' counts and shares take in part of that weight."]}, "run_times": {"this_property": ["Our DFT code, r²SCAN single point with density of states, 2 runs (9 atoms, 6×6×6 k-mesh, 1,872-point k-mesh for the density of states): 6 to 7 s each on 16 vCPUs (Intel Xeon).", "Of these, the runs added for the analysis of the shells (methods run: r²SCAN) used 96 vCPU-seconds.", "Of these, the runs added for the analysis of the band edges (methods run: r²SCAN) used 1.9 vCPU-minutes.", "A calculation may also rest on runs that weren't added for it."]}}